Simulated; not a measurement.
{"formula": "BaIr4Bi12", "space_group": "Im-3", "property": "relaxed structure and formation energy", "method": {"name": "r²SCAN+rVV10", "program": "dft"}, "notes": ["A learned potential took the relaxation's first steps, and DFT finished it. No distortion of lower symmetry was looked for, except any that an order of spins or orbitals brings, so the crystal may be unstable against one.", "The values with spin–orbit coupling rest on a further run, with no atom moved. All the others leave it out. In our tests on four compounds of Pb, formation energies lay 0.12 eV per atom below measured enthalpies on average without the coupling, and 0.03 below with it.", "The hull is built from a list of measured and predicted phases of these elements, in the same method. Most of those were relaxed by a learned potential and then loosely by DFT, which in a few left the potential's cell as it was.", "In our tests the cohesive energies of 22 transition metals missed by 0.4 eV per atom on average, and a compound carries its elements' errors in proportion.", "Without spin–orbit coupling, which lowers free atoms of Tl, Pb, Bi and Po, the cohesive energy is too high.", "The states at the Fermi level are averaged over about 0.1 eV.", "The formation energy is relative to bcc Ba, fcc Ir and rhombohedral Bi.", "Our list of phases has no other structure of this formula, so none was compared."], "values": {"formation_energy_eV_per_atom": -0.193, "energy_above_hull_meV_per_atom": 0, "cohesive_energy_eV_per_atom": 3.91, "band_gap_eV": 0.0, "states_at_fermi_level_per_eV_per_atom": 0.41, "unenhanced_sommerfeld_coefficient_mJ_per_K2_per_mol_of_atoms": 0.97, "density_g_per_cm3": 12.09, "volume_Å3_per_atom": 27.57, "magnetic_order": "none", "formation_energy_with_spin_orbit_eV_per_atom": -0.13, "band_gap_with_spin_orbit_eV": 0.0, "states_at_fermi_level_with_spin_orbit_per_eV_per_atom": null, "dimensions_of_bonding": 3, "is_polar": false, "nearest_neighbours_Å": {"Ir–Bi": 2.74, "Ba–Bi": 3.66}, "neighbours": {"Ba": "12 Bi at 3.66 Å [distorted icosahedron]", "Ir": "6 Bi at 2.74 Å [octahedron, angles 85 to 95°]", "Bi": "2 Ir at 2.74 Å (126° apart), 2 Bi at 3.12 and 3.16 Å and 1 Ba at 3.66 Å"}, "lowest_mixture_of_other_formulas": [{"formula": "IrBi3", "space_group": "Im-3", "share_of_atoms": 0.471, "formation_energy_eV_per_atom": -0.052, "structure_is_by_analogy": true}, {"formula": "IrBi2", "space_group": "P2_1/c", "share_of_atoms": 0.353, "formation_energy_eV_per_atom": -0.06, "structure_is_from": "the Materials Project"}, {"formula": "BaBi2", "space_group": "P2_1/m", "share_of_atoms": 0.176, "formation_energy_eV_per_atom": -0.817, "structure_is_by_analogy": true}], "energy_above_that_mixture_meV_per_atom": -4}, "structure": {"cell": {"a": 9.787}, "sites": [["Ba", "2a", 0, 0, 0], ["Ir", "8c", 0.25, 0.25, 0.25], ["Bi", "24g", 0, 0.1593, 0.3386]], "relaxed_in": "r²SCAN+rVV10", "before_relaxation": {"source": "a calculated one from the Alexandria database", "space_group": "Im-3", "cell": {"a": 9.915}, "sites": [["Ba", "2a", 0, 0, 0], ["Ir", "8c", 0.25, 0.25, 0.25], ["Bi", "24g", 0, 0.1599, 0.3382]]}}, "notes_on_the_results": {"notes": ["The relaxed crystal is itself among the listed phases, one from Alexandria.", "No lower state came from starting with parallel or opposed spins.", "No value is given for the states at the Fermi level with spin–orbit coupling, since the k-mesh may be too coarse for them."], "on_the_method": {"known_error": "On compounds with a large volume per atom in our tests, it missed measured formation enthalpies by 0.06 eV per atom and volumes by 1.7% on average. Its competing phases and elements may have used any of our builds. Put on one zero, their energies agreed within 0.13 meV per atom in nine of ten, but about one magnetic run in fifty ended in another state."}}, "run_times": {"relaxation_and_ground_state": ["The learned potential PET-MAD, first guess at the structure, which DFT may not use (17 atoms): 16 s on 4 vCPUs (AMD EPYC).", "r²SCAN+rVV10 single point, 3 runs (17 atoms): from 17 s (5×5×5 k-mesh, light settings) to 19 s (3×3×3 k-mesh, spin-polarised) on 4 vCPUs (Intel Xeon), summing to 53 s.", "r²SCAN+rVV10 single point, 6 runs: from 5 s to 33 s (both of those: 17 atoms, 5×5×5 k-mesh, spin-polarised, light settings) on 16 vCPUs, summing to 90 s.", "r²SCAN+rVV10 relaxation (17 atoms, 5×5×5 k-mesh, 6 steps): 11 s on 16 vCPUs (AMD EPYC).", "r²SCAN+rVV10 single point with band energies (17 atoms, 5×5×5 k-mesh, bands at 35 k-points): 11 s on 16 vCPUs (AMD EPYC).", "r²SCAN+rVV10 single point with density of states (17 atoms, 4×4×4 k-mesh, 8×8×8 k-mesh for the density of states): 9 s on 16 vCPUs (Intel Xeon).", "r²SCAN+rVV10+SOC single point with density of states (17 atoms, 4×4×4 k-mesh, 8×8×8 k-mesh for the density of states): 46 s on 16 vCPUs (Intel Xeon).", "Together these used 49 vCPU-minutes."]}}